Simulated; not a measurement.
{"material": "amorphous Al₂SiO₅", "defect": "C in place of O", "method": "These results are calculated by density functional theory, in the hybrid HSE06 unless a key names another functional. The film is modelled by 6 periodic cells, with no surface, which were chosen from 8 for a low energy, a wide gap and few dangling bonds. First the learned potential PET-MAD-S 1.6 quenched them from the melt at about 70 K/ps, with springs to keep hot anions from pairing. r²SCAN then aged each by keeping whichever of over 100 local disturbances lowered it, and r²SCAN+rVV10 relaxed it to zero stress. Plain r²SCAN then relaxed its atoms once more. Each site is a random O atom of a cell. The film only relaxes about the defect, and isn't melted or annealed with it, so an impurity that was there during growth may be bonded otherwise. Our plane-wave PAW DFT code relaxed each charge at fixed volume and spin, first in r²SCAN (500 eV) from distorted starts and from the neighbouring charges' structures, and then in HSE06 (450 eV) from the best of those, at the k-point (¼, ¼, ¼), with Γ too for the band edges. Spin–orbit coupling and zero-point motion are left out. Charged cells have Kumagai and Oba's correction, and vertical levels that of Gake et al., both in our own code, with the film's dielectric constants from perturbation theory in r²SCAN, at Γ in one to three of its cells.", "known_error": "In our tests, mostly on vacancies, H and main-group guests in oxides and nitrides, a site's thermodynamic level in HSE06 moved by 0.05 eV in VASP at the same structures (root mean square), by 0.2 in a cell four times as large, and by 0.2 with 60% more starts, which moved a mean of six sites by 0.1. Most hardly moved, and a few by 1 eV or more. Those starts moved HSE06's vertical levels by 0.4 eV, and formation energies in both HSE06 and r²SCAN by 0.2, apart from two sites in Si₃N₄. Where we compared them, HSE06's gaps of such cells lay from about 1.5 eV under measured ones (SiO₂ and AlN) to about 1 over (Nb₂O₅), so whether a level near an edge is in a real film's gap isn't settled.", "check_against_measurements": "In HSE06, eleven vertical levels in amorphous oxides were 0.9 eV from measured absorption, photoemission and detrapping energies (root mean square), which misses our bar of 0.6, though an absorption also has the attraction that these leave out. The error in a change was 1.2 eV, against 2.1 for predicting none. HSE06's thermodynamic levels in two silicate glasses failed against redox potentials in melts: under 80% of pairs were in order, and changes were worse than predicting none. A melt compensates each charge and these cells don't, and the errors follow the defect's charge, by about 1 eV for each unit.", "warnings": ["Some of these results are doubtful; see the notes after them."], "definitions": "A level is the Fermi level at which two relaxed charges are equal in energy, whatever barrier lies between them. A vertical level keeps the atoms of its first charge, and has no attraction between electron and hole. Each method's edges are its own highest filled and lowest empty levels of the same cell with nothing added. They can be tail states, and they and the film's own traps can lie on the miscoordinated atoms that a fast quench leaves. U is the level at which a charge gains an electron less that at which it loses one. It is given only at sites where every carrier is on or beside the defect, so its mean needn't be the difference of the mean levels. A carrier counts as spread if under about half of it lies in a sphere of 15 atoms' volume. So small a cell can't hold a shallow, hydrogen-like state. A state with no unpaired electron is spin-restricted. Each method has its own state of each charge, which is the lowest that it found, except that one with a spread carrier has to be 0.7 eV lower to count, and one with a carrier trapped elsewhere 0.5 eV. Charges that weren't tried can be lower, as the film itself can trap further carriers. A bond is any contact within 0.45 Å of the covalent radii's sum that no third atom bridges at over 80°. Formation energies have the Fermi level at the method's own valence edge, and exchange atoms with graphite and O₂ molecules. They leave out what the glass itself gained, where undoing the defect shows a gain. An atom's spin or share is that in its Voronoi cell.", "charges_tried": ["+2", "+1", "0", "−1", "−2"], "site": "4 of 6", "place_angstrom": [9.0, 0.02, 10.45], "bonds_of_the_O_that_was_there_in_r2scan": "Si at 1.58, Al at 1.77 Å", "the_host_cells_atoms_by_number_of_bonds_in_r2scan": {"Al": {"4": 18, "5": 10}, "O": {"2": 32, "3": 38}, "Si": {"4": 14}}, "structure_before_relaxing_made_from_the_r2scan_host": {"lattice_angstrom": [[10.926, -0.213, -0.21], [-0.213, 11.129, -0.059], [-0.21, -0.06, 11.373]], "positions_angstrom": {"Al1": [10.0, 1.47, 10.23], "Al2": [3.69, 10.87, 7.32], "Al3": [9.95, 1.62, 2.02], "Al4": [9.82, 5.96, 1.42], "Al5": [5.88, 5.99, 9.34], "Al6": [1.77, 3.12, 2.97], "Al7": [2.98, 7.51, 5.76], "Al8": [1.18, 3.18, 8.48], "Al9": [6.6, 6.09, 1.2], "Al10": [0.77, 9.32, 4.86], "Al11": [3.62, 2.87, 5.67], "Al12": [2.98, 0.71, 4.6], "Al13": [1.22, 1.07, 0.78], "Al14": [10.4, 7.32, 9.22], "Al15": [5.35, 3.77, 0.96], "Al16": [4.93, 5.33, 3.99], "Al17": [-0.33, 4.64, 10.4], "Al18": [6.81, 1.08, 1.18], "Al19": [8.68, 5.69, 7.91], "Al20": [7.74, 8.17, 2.34], "Al21": [1.74, 6.27, 3.67], "Al22": [2.37, 0.58, 9.77], "Al23": [8.44, 3.48, 0.31], "Al24": [7.26, 8.4, 8.08], "Al25": [7.61, 3.24, 8.7], "Al26": [5.52, 8.25, 11.41], "Al27": [3.51, 3.66, 9.93], "Al28": [5.66, 2.2, 3.63], "O29": [5.34, 9.38, 4.23], "O30": [8.39, 2.62, 10.13], "O31": [2.82, 9.08, 6.75], "O32": [9.15, 1.38, 6.06], "O33": [2.52, 2.31, 9.28], "O34": [1.54, 7.72, 4.74], "O35": [0.38, 2.98, 6.96], "O36": [2.25, 2.08, 1.72], "O37": [2.45, 2.41, 4.42], "O38": [8.39, 6.2, 6.28], "O39": [10.24, 5.56, 8.85], "O40": [7.21, 1.9, 4.26], "O41": [5.42, 5.12, 2.27], "O42": [2.62, 6.77, 0.73], "O43": [5.22, 10.34, 6.67], "O44": [9.47, 3.7, 5.05], "O45": [3.12, 6.6, 7.2], "O46": [8.81, 3.63, 7.47], "O47": [6.91, 8.36, 6.22], "O48": [1.99, 10.75, 8.23], "O49": [2.98, 0.13, 0.08], "O50": [5.92, 7.44, 8.49], "O51": [1.88, 10.49, 4.3], "O52": [1.28, 4.69, 0.01], "O53": [6.09, 6.08, 5.01], "O54": [2.08, 4.69, 8.91], "O55": [3.59, 1.15, 6.25], "O56": [0.25, 9.55, 6.5], "O57": [8.29, 6.78, 1.36], "O58": [5.67, 6.51, 10.99], "O59": [0.54, 6.9, 2.2], "O60": [9.47, 4.91, 2.76], "O61": [1.68, 9.13, 0.89], "O62": [0.85, 8.37, 8.78], "O63": [3.99, 8.98, 11.11], "O64": [0.04, 0.26, 2.01], "O65": [6.2, 10.88, 2.12], "O66": [6.89, 9.19, 10.92], "O67": [-0.01, 2.99, 3.23], "O68": [3.73, 9.89, 2.17], "O69": [4.34, 0.44, 9.05], "O70": [3.47, 6.31, 4.38], "O71": [5.65, 2.29, 1.85], "O72": [9.34, 0.54, 3.49], "O73": [4.63, 0.71, 3.82], "O74": [8.29, 2.04, 1.42], "O75": [6.45, 0.58, 10.73], "O76": [9.64, 4.75, 0.12], "O77": [10.66, 2.08, 0.48], "O78": [7.29, 4.99, 8.88], "O79": [7.94, 7.64, 3.97], "O80": [6.95, 4.37, 0.49], "O81": [-0.22, 7.35, 11.19], "O82": [8.76, 7.52, 8.55], "O83": [-0.18, 3.1, 9.56], "O84": [0.68, 0.74, 10.4], "O85": [4.88, 2.62, 10.56], "O86": [8.56, 9.61, 1.85], "O87": [3.31, 4.0, 6.83], "O88": [7.45, 10.6, 5.13], "O89": [3.81, 4.4, 0.23], "O90": [4.84, 3.52, 4.49], "O91": [6.32, 2.11, 8.43], "O92": [10.36, 9.16, 3.6], "O93": [4.47, 4.92, 8.95], "O94": [2.35, 4.79, 2.47], "O95": [0.8, 5.05, 4.48], "O96": [7.27, 10.08, 8.53], "O97": [6.11, 7.85, 1.74], "Si98": [10.36, 4.15, 3.81], "Si99": [7.41, 10.44, 10.08], "Si100": [6.18, 9.73, 5.6], "Si101": [4.96, 10.42, 3.03], "Si102": [5.49, 1.43, 9.61], "Si103": [7.39, 6.96, 5.29], "Si104": [1.37, 9.35, 7.61], "Si105": [8.31, 0.87, 4.78], "Si106": [9.75, 2.86, 6.38], "Si107": [3.23, 5.19, 7.86], "Si108": [9.76, 10.24, 2.66], "Si109": [2.5, 5.15, 0.87], "Si110": [3.16, 9.81, 0.66], "Si111": [1.21, 7.61, 0.85], "C112": [9.0, 0.02, 10.45]}}, "gap_in_hse06_ev": 5.76, "gap_in_r2scan_ev": 4.61, "levels": [{"charges": "+2/+1", "above_valence_edge_in_hse06_ev": 3.01, "below_conduction_edge_in_hse06_ev": 2.75, "above_valence_edge_in_r2scan_ev": 2.04}, {"charges": "+1/0", "above_valence_edge_in_hse06_ev": 2.99, "below_conduction_edge_in_hse06_ev": 2.76, "above_valence_edge_in_r2scan_ev": 2.02}, {"charges": "0/−1", "above_valence_edge_in_hse06_ev": 3.55, "below_conduction_edge_in_hse06_ev": 2.21, "above_valence_edge_in_r2scan_ev": 2.74}, {"charges": "−1/−2", "above_valence_edge_in_hse06_ev": 4.68, "below_conduction_edge_in_hse06_ev": 1.08, "above_valence_edge_in_r2scan_ev": 3.93}, {"charges": "+2/0", "above_valence_edge_in_hse06_ev": 3.0, "below_conduction_edge_in_hse06_ev": 2.76, "above_valence_edge_in_r2scan_ev": 2.03}], "vertical_levels": [{"from_charge": "+2", "to_charge": "+1", "above_valence_edge_in_hse06_ev": 5.15, "below_conduction_edge_in_hse06_ev": 0.61}, {"from_charge": "+1", "to_charge": "+2", "above_valence_edge_in_hse06_ev": -0.11, "below_conduction_edge_in_hse06_ev": 5.87, "notes_on_hse06": ["Here it lies within the valence band."]}, {"from_charge": "+1", "to_charge": "0", "above_valence_edge_in_hse06_ev": 5.1, "below_conduction_edge_in_hse06_ev": 0.66}, {"from_charge": "0", "to_charge": "+1", "above_valence_edge_in_hse06_ev": 0.35, "below_conduction_edge_in_hse06_ev": 5.41}, {"from_charge": "0", "to_charge": "−1", "above_valence_edge_in_hse06_ev": 5.92, "below_conduction_edge_in_hse06_ev": -0.17, "notes_on_hse06": ["Here it lies within the conduction band."]}, {"from_charge": "−1", "to_charge": "0", "above_valence_edge_in_hse06_ev": 1.59, "below_conduction_edge_in_hse06_ev": 4.16}, {"from_charge": "−1", "to_charge": "−2", "above_valence_edge_in_hse06_ev": 6.45, "below_conduction_edge_in_hse06_ev": -0.69, "notes_on_hse06": ["Here it lies within the conduction band."]}, {"from_charge": "−2", "to_charge": "−1", "above_valence_edge_in_hse06_ev": 3.22, "below_conduction_edge_in_hse06_ev": 2.54}], "u_by_charge_in_hse06_ev": {"+1": -0.02, "0": 0.56, "−1": 1.13}, "states_in_hse06": [{"charge": "+2", "unpaired_electrons": 0, "carriers": "on or beside the defect", "lowest_of_the_charges_tried_at_fermi_levels": "below 3.00 eV", "formation_energy_in_r2scan_ev": 4.28, "correction_included_in_hse06_ev": 0.99, "bonds_of_the_added_C": "O at 1.23, Si at 1.92, Al at 2.04 Å", "new_bonds_between_anions": ["O84–C112 at 1.23 Å"], "unpaired_electrons_tried_in_either_method": [0, 2], "starts": {"HSE06": 1, "r²SCAN": 13}, "largest_force_ev_per_angstrom": 0.049, "relaxed_positions_of_atoms_that_moved_over_0.15_angstrom": {"Al1": [9.86, 1.69, 10.12], "Al2": [3.69, 10.73, 7.23], "Al6": [1.76, 3.27, 3.14], "Al10": [0.77, 9.27, 5.01], "Al13": [1.37, 1.03, 1.11], "Al14": [10.31, 7.49, 9.35], "Al15": [5.34, 3.87, 1.12], "Al17": [-0.24, 4.76, 10.41], "Al22": [2.84, 0.54, 9.71], "O33": [2.46, 2.21, 9.44], "O34": [1.47, 7.63, 4.87], "O36": [2.32, 2.14, 1.94], "O49": [2.61, 0.13, 0.02], "O51": [1.95, 10.37, 4.43], "O54": [2.12, 4.64, 9.08], "O56": [0.28, 9.51, 6.66], "O62": [0.9, 8.32, 8.94], "O63": [3.92, 9.14, 11.08], "O64": [0.15, 0.22, 2.2], "O67": [-0.08, 3.02, 3.05], "O68": [3.66, 10.1, 2.11], "O69": [4.5, 0.36, 9.02], "O74": [8.37, 2.05, 1.28], "O75": [6.61, 0.58, 10.69], "O77": [10.84, 1.68, 0.32], "O81": [-0.29, 7.28, 11.34], "O84": [-0.67, -0.99, 10.17], "O87": [3.13, 3.79, 7.04], "O92": [10.3, 9.22, 3.83], "O94": [2.52, 4.85, 2.49], "O95": [0.94, 4.82, 4.31], "Si102": [5.64, 1.41, 9.55], "Si104": [1.39, 9.28, 7.76], "C112": [9.42, -0.3, 10.02]}}, {"charge": "+1", "unpaired_electrons": 1, "carriers": "on or beside the defect", "formation_energy_in_r2scan_ev": 6.32, "correction_included_in_hse06_ev": 0.23, "bonds_of_the_added_C": "O at 1.48, Si at 1.89, Al at 1.91 Å", "new_bonds_between_anions": ["O30–C112 at 1.48 Å"], "atoms_with_most_spin": [{"atom": "C112", "spin": 0.79}], "unpaired_electrons_tried_in_either_method": [1, 3], "starts": {"HSE06": 1, "r²SCAN": 18}, "largest_force_ev_per_angstrom": 0.024, "relaxed_positions_of_atoms_that_moved_over_0.15_angstrom": {"Al1": [10.45, 1.62, 10.38], "Al13": [1.55, 0.52, 0.96], "Al17": [-0.27, 4.81, 10.36], "Al23": [8.64, 3.37, 0.43], "Al26": [5.73, 8.24, 11.38], "O30": [8.08, 2.36, 10.18], "O36": [2.16, 1.87, 1.77], "O42": [2.65, 6.81, 0.89], "O49": [3.15, 0.0, 0.1], "O51": [1.83, 10.57, 4.15], "O56": [0.26, 9.65, 6.4], "O58": [5.84, 6.47, 11.02], "O60": [9.47, 4.57, 2.51], "O63": [4.11, 8.83, 11.1], "O64": [-0.06, 0.24, 1.86], "O66": [6.98, 9.38, 10.89], "O67": [0.02, 2.85, 3.34], "O74": [8.22, 1.88, 1.47], "O75": [6.2, 0.58, 10.75], "O76": [9.55, 4.86, -0.1], "O77": [10.35, 2.48, 0.54], "O80": [7.06, 4.28, 0.59], "O81": [-0.1, 7.37, 11.06], "O84": [0.83, 0.69, 10.64], "O92": [10.43, 9.11, 3.46], "O95": [0.64, 5.14, 4.41], "Si99": [7.27, 10.67, 9.99], "Si110": [3.31, 9.65, 0.65], "C112": [8.66, 1.01, 10.06]}}, {"charge": "0", "unpaired_electrons": 2, "carriers": "on or beside the defect", "lowest_of_the_charges_tried_at_fermi_levels": "above 3.00 eV and below 3.55 eV", "formation_energy_in_r2scan_ev": 8.34, "bonds_of_the_added_C": "Si at 1.78, Al at 1.93 Å", "atoms_with_most_spin": [{"atom": "C112", "spin": 1.66}], "unpaired_electrons_tried_in_either_method": [0, 2], "starts": {"HSE06": 1, "r²SCAN": 21}, "largest_force_ev_per_angstrom": 0.016, "relaxed_positions_of_atoms_that_moved_over_0.15_angstrom": {"Al1": [10.11, 1.57, 10.22], "Al26": [5.41, 8.15, 11.47], "O66": [6.74, 9.1, 10.96], "O96": [7.09, 10.01, 8.55], "Si99": [7.26, 10.32, 10.11]}}, {"charge": "−1", "unpaired_electrons": 1, "carriers": "on or beside the defect", "lowest_of_the_charges_tried_at_fermi_levels": "above 3.55 eV and below 4.68 eV", "formation_energy_in_r2scan_ev": 11.08, "correction_included_in_hse06_ev": 0.18, "bonds_of_the_added_C": "Si at 1.79, Al at 2.00, Al at 2.15 Å", "atoms_with_most_spin": [{"atom": "C112", "spin": 0.78}], "unpaired_electrons_tried_in_either_method": [1], "starts": {"HSE06": 1, "r²SCAN": 20}, "largest_force_ev_per_angstrom": 0.012, "relaxed_positions_of_atoms_that_moved_over_0.15_angstrom": {"Al1": [10.06, 1.49, 10.43], "Al6": [1.65, 3.22, 3.14], "Al10": [0.88, 9.41, 4.79], "Al11": [3.76, 2.73, 5.63], "Al12": [2.79, 0.9, 3.74], "Al18": [7.25, 1.02, 1.11], "Al23": [8.4, 3.65, 0.37], "Al28": [5.76, 2.24, 3.48], "O30": [8.43, 2.76, 10.23], "O32": [9.25, 1.4, 5.92], "O36": [2.23, 1.74, 2.21], "O43": [5.28, 10.24, 6.85], "O44": [9.55, 3.84, 5.17], "O51": [1.96, 10.58, 4.18], "O52": [1.34, 4.84, -0.21], "O54": [2.15, 4.59, 8.71], "O55": [3.83, 1.21, 6.37], "O60": [9.47, 5.01, 2.88], "O62": [0.88, 8.31, 8.62], "O65": [6.37, 10.95, 2.2], "O66": [6.75, 9.12, 10.93], "O68": [3.88, 9.96, 2.13], "O71": [5.82, 2.27, 1.71], "O72": [9.26, 0.46, 3.39], "O73": [4.63, 0.82, 3.67], "O74": [8.38, 2.42, 1.61], "O77": [11.01, 2.17, 0.58], "O80": [6.88, 4.47, 0.37], "O81": [-0.13, 7.47, 11.09], "O86": [8.65, 9.41, 1.82], "O87": [3.63, 4.07, 6.63], "O94": [2.29, 4.72, 2.32], "O95": [0.9, 4.89, 4.3], "O96": [7.56, 10.11, 8.73], "Si99": [7.38, 10.44, 10.3], "Si101": [5.08, 10.53, 3.03], "Si107": [3.33, 5.15, 7.72], "C112": [8.73, 0.29, 11.33]}}, {"charge": "−2", "unpaired_electrons": 0, "lowest_of_the_charges_tried_at_fermi_levels": "above 4.68 eV", "formation_energy_in_r2scan_ev": 15.01, "correction_included_in_hse06_ev": 0.79, "bonds_of_the_added_C": "Si at 1.75, Al at 1.93, Al at 2.05, Al at 2.18 Å", "unpaired_electrons_tried_in_either_method": [0], "starts": {"HSE06": 2, "r²SCAN": 8}, "largest_force_ev_per_angstrom": 0.024, "relaxed_positions_of_atoms_that_moved_over_0.15_angstrom": {"Al1": [10.18, 1.26, 10.44], "Al3": [9.89, 1.5, 1.71], "Al4": [9.75, 6.07, 1.62], "Al6": [1.61, 3.18, 3.1], "Al8": [1.11, 3.05, 8.53], "Al9": [6.44, 6.13, 1.18], "Al11": [3.76, 2.73, 5.61], "Al12": [2.8, 0.89, 3.79], "Al13": [1.36, 0.88, 0.92], "Al17": [-0.66, 4.39, 10.42], "Al18": [7.26, 1.08, 1.06], "Al23": [8.38, 3.78, 0.47], "Al24": [7.36, 8.53, 8.21], "Al28": [5.77, 2.23, 3.47], "O29": [5.38, 9.53, 4.28], "O30": [8.55, 3.29, 10.21], "O31": [2.83, 8.95, 6.61], "O32": [9.25, 1.36, 5.95], "O33": [2.44, 2.22, 9.39], "O36": [2.28, 1.7, 2.24], "O39": [10.11, 5.46, 8.91], "O42": [2.51, 6.71, 0.62], "O43": [5.29, 10.26, 6.85], "O45": [3.04, 6.49, 7.07], "O48": [2.12, 10.58, 8.26], "O50": [5.98, 7.6, 8.6], "O51": [1.99, 10.55, 4.22], "O52": [1.21, 4.69, -0.35], "O54": [2.14, 4.49, 8.66], "O55": [3.78, 1.19, 6.33], "O57": [8.15, 6.71, 1.42], "O60": [9.46, 5.15, 3.03], "O61": [1.78, 9.14, 1.01], "O62": [0.89, 8.19, 8.61], "O64": [0.14, 0.15, 2.08], "O65": [6.4, 11.01, 2.21], "O67": [-0.17, 2.94, 3.19], "O68": [3.93, 9.93, 2.14], "O70": [3.4, 6.25, 4.24], "O71": [5.79, 2.31, 1.71], "O72": [9.25, 0.46, 3.38], "O73": [4.64, 0.82, 3.68], "O74": [8.37, 2.5, 1.66], "O75": [6.19, 0.47, 10.82], "O76": [9.77, 4.85, 0.4], "O77": [11.13, 2.09, 0.54], "O78": [7.17, 5.07, 8.73], "O80": [6.82, 4.51, 0.4], "O81": [-0.2, 7.56, 11.11], "O83": [-0.25, 2.83, 9.56], "O84": [0.74, 0.45, 10.51], "O86": [8.7, 9.37, 1.86], "O87": [3.78, 4.02, 6.67], "O89": [3.68, 4.34, 0.17], "O90": [4.88, 3.48, 4.33], "O91": [6.47, 2.05, 8.61], "O94": [2.15, 4.7, 2.24], "O95": [0.9, 4.86, 4.32], "O96": [7.65, 10.15, 8.81], "Si99": [7.5, 10.49, 10.4], "Si101": [5.11, 10.55, 3.03], "Si104": [1.46, 9.25, 7.54], "Si107": [3.33, 5.1, 7.71], "Si109": [2.32, 5.1, 0.67], "C112": [8.72, 0.45, 11.39]}}], "notes_on_the_results": {"warnings": ["HSE06 often shares a hole between two O in silica, as at five of our six sites of Al there, where spin resonance finds it on one."]}}